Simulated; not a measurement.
{"series": "The Pd–Se system: Hall coefficients", "what_changes": "the structure, and the share of Se where the formulas differ", "about": "These values are gathered from the members' own records, and the series may have further members that aren't given here. A pair of members is compared in the methods that have both. The methods disagree on it if two put it in opposite orders, each by more than any stated margin, and it's otherwise too close to tell if one is within that margin. Signs are counted likewise. A percentage is null where the mean size is within the margin. Agreement between methods doesn't show that they're right.", "quantities": [{"quantity": "the mean weak-field Hall coefficient at 295 K, for equal mean free paths, in 1e-10 m³/C", "methods_and_checks": ["Plane-wave PAW DFT, on perfect crystals at zero pressure, some of which may really be disordered, or stable only at another pressure or temperature. The main method is r²SCAN. Every method takes the main one's 0 K lattice. The transport is semiclassical, and the scattering isn't calculated: all states are assumed to have equal paths. The mean is a third of the Hall tensor's trace, and is negative for electrons. Our Hall coefficients missed their lab check, which was fixed beforehand for equal paths. In 15 nonmagnetic compounds at room temperature, two of them silicides and none an aluminide, the main method's differed from the measured ones by a median 59%, with one sign wrong, and 5 of 14 elements' signs were wrong too. For equal times the compounds' differed by 57%, with no sign wrong. With the phonons' own scattering they differed by 39%, with no sign wrong, in the 14 that gave a value. Most of the measurements are of films or were read off figures, and three doubtful ones were left out. Other studies of three of our worst misses, which we looked for only afterwards, differ from those used by up to tenfold and lie nearer to ours, so these figures may overstate our errors up to twofold."], "members": [{"member": "Pd7Se2 (P2_1/c)", "note": "In HSE06 the program warned of a possible lower state, with a gap or unpaired spins, though true metals can get that warning too. None was searched for. The mean Hall coefficient's sign depends on the scattering: r²SCAN's for equal paths is the opposite of that for equal times, and so may be wrong. In r²SCAN its bands' parts of the mean Hall coefficient for equal paths nearly cancel, so unequal scattering could change even its sign. In r²SCAN, LAK and HSE06 the Hall tensor's terms change sharply with energy, which our row of energies may not resolve, so at 295 K it may be 10% off or more.", "r²SCAN": -0.65, "PBEsol": -1.16, "LAK": 0.082, "HSE06": -0.31, "r²SCAN with spin–orbit coupling": -0.983}, {"member": "PdSe (P4_2/m)", "note": "In r²SCAN, PBEsol, LAK and r²SCAN with spin–orbit coupling its Fermi surface is small, so a slight shift of its bands or slight doping could change these values greatly. It has a gap, or nearly one, in HSE06, so it may be no metal. A hybrid's coarse mesh can open a false gap. In r²SCAN its bands' parts of the mean Hall coefficient for equal paths nearly cancel, so unequal scattering could change even its sign. There's no value in HSE06.", "r²SCAN": -23.5, "PBEsol": 34.0, "LAK": -542.0, "r²SCAN with spin–orbit coupling": -28.4}], "agreement": {"margin": 0.05, "all methods": {"on_each_member's_sign": {"agree": 0, "disagree": 2}, "on_each_pair's_order": {"agree": 0, "disagree": 1}}, "PBEsol against r²SCAN": {"on_each_member's_sign": {"agree": 1, "disagree": 1}, "on_each_pair's_order": {"agree": 0, "disagree": 1}, "mean_difference": 28.5, "mean_absolute_difference_as_percent_of_the_mean_size": 240.2, "mean_absolute_difference_in_changes_between_members_as_percent_of_their_mean_size": 253.9}, "LAK against r²SCAN": {"on_each_member's_sign": {"agree": 1, "disagree": 1}, "on_each_pair's_order": {"agree": 1, "disagree": 0}, "mean_difference": -259.0, "mean_absolute_difference_as_percent_of_the_mean_size": 2150.0, "mean_absolute_difference_in_changes_between_members_as_percent_of_their_mean_size": 2272.4}, "r²SCAN with spin–orbit coupling against r²SCAN": {"on_each_member's_sign": {"agree": 2, "disagree": 0}, "on_each_pair's_order": {"agree": 1, "disagree": 0}, "mean_difference": -2.62, "mean_absolute_difference_as_percent_of_the_mean_size": 21.7, "mean_absolute_difference_in_changes_between_members_as_percent_of_their_mean_size": 20.0}}}, {"quantity": "the mean weak-field Hall coefficient at 295 K, for equal relaxation times, in 1e-10 m³/C", "methods_and_checks": ["Plane-wave PAW DFT, on perfect crystals at zero pressure, some of which may really be disordered, or stable only at another pressure or temperature. The main method is r²SCAN. Every method takes the main one's 0 K lattice. The transport is semiclassical, and the scattering isn't calculated: all states are assumed to have equal times. The mean is a third of the Hall tensor's trace, and is negative for electrons. Our Hall coefficients missed their lab check, which was fixed beforehand for equal paths. In 15 nonmagnetic compounds at room temperature, two of them silicides and none an aluminide, the main method's differed from the measured ones by a median 59%, with one sign wrong, and 5 of 14 elements' signs were wrong too. For equal times the compounds' differed by 57%, with no sign wrong. With the phonons' own scattering they differed by 39%, with no sign wrong, in the 14 that gave a value. Most of the measurements are of films or were read off figures, and three doubtful ones were left out. Other studies of three of our worst misses, which we looked for only afterwards, differ from those used by up to tenfold and lie nearer to ours, so these figures may overstate our errors up to twofold."], "members": [{"member": "Pd7Se2 (P2_1/c)", "note": "In HSE06 the program warned of a possible lower state, with a gap or unpaired spins, though true metals can get that warning too. None was searched for. The mean Hall coefficient's sign depends on the scattering: r²SCAN's for equal paths is the opposite of that for equal times, and so may be wrong. In r²SCAN its bands' parts of the mean Hall coefficient for equal paths nearly cancel, so unequal scattering could change even its sign. In r²SCAN, LAK and HSE06 the Hall tensor's terms change sharply with energy, which our row of energies may not resolve, so at 295 K it may be 10% off or more.", "r²SCAN": 1.12, "PBEsol": 2.17, "LAK": 0.775, "HSE06": 0.592, "r²SCAN with spin–orbit coupling": 1.52}, {"member": "PdSe (P4_2/m)", "note": "In r²SCAN, PBEsol, LAK and r²SCAN with spin–orbit coupling its Fermi surface is small, so a slight shift of its bands or slight doping could change these values greatly. It has a gap, or nearly one, in HSE06, so it may be no metal. A hybrid's coarse mesh can open a false gap. In r²SCAN its bands' parts of the mean Hall coefficient for equal paths nearly cancel, so unequal scattering could change even its sign. There's no value in HSE06.", "r²SCAN": -601.0, "PBEsol": -270.0, "LAK": -1880.0, "r²SCAN with spin–orbit coupling": -596.0}], "agreement": {"margin": 0.05, "all methods": {"on_each_member's_sign": {"agree": 2, "disagree": 0}, "on_each_pair's_order": {"agree": 1, "disagree": 0}}, "PBEsol against r²SCAN": {"on_each_member's_sign": {"agree": 2, "disagree": 0}, "on_each_pair's_order": {"agree": 1, "disagree": 0}, "mean_difference": 166.0, "mean_absolute_difference_as_percent_of_the_mean_size": 55.1, "mean_absolute_difference_in_changes_between_members_as_percent_of_their_mean_size": 54.8}, "LAK against r²SCAN": {"on_each_member's_sign": {"agree": 2, "disagree": 0}, "on_each_pair's_order": {"agree": 1, "disagree": 0}, "mean_difference": -640.0, "mean_absolute_difference_as_percent_of_the_mean_size": 212.5, "mean_absolute_difference_in_changes_between_members_as_percent_of_their_mean_size": 212.4}, "r²SCAN with spin–orbit coupling against r²SCAN": {"on_each_member's_sign": {"agree": 2, "disagree": 0}, "on_each_pair's_order": {"agree": 1, "disagree": 0}, "mean_difference": 2.7, "mean_absolute_difference_as_percent_of_the_mean_size": 0.9, "mean_absolute_difference_in_changes_between_members_as_percent_of_their_mean_size": 0.8}}}, {"quantity": "the transverse magnetoresistance at 295 K, in 10 T and for a path of 10 nm, in %", "methods_and_checks": ["Plane-wave PAW DFT, on perfect crystals at zero pressure, some of which may really be disordered, or stable only at another pressure or temperature. The main method is r²SCAN. Every method takes the main one's 0 K lattice. The transport is semiclassical, and the scattering isn't calculated: all states are assumed to have equal paths. It's a mean over three axes at right angles, and has no lab check."], "members": [{"member": "Pd7Se2 (P2_1/c)", "note": "In HSE06 the program warned of a possible lower state, with a gap or unpaired spins, though true metals can get that warning too. None was searched for.", "r²SCAN": 3.8, "PBEsol": 3.9, "LAK": 3.8, "HSE06": 3.4, "r²SCAN with spin–orbit coupling": 3.3}, {"member": "PdSe (P4_2/m)", "note": "In r²SCAN, PBEsol, LAK and r²SCAN with spin–orbit coupling its Fermi surface is small, so a slight shift of its bands or slight doping could change these values greatly. It has a gap, or nearly one, in HSE06, so it may be no metal. A hybrid's coarse mesh can open a false gap. There's no value in HSE06.", "r²SCAN": 2.0, "PBEsol": 1.6, "LAK": 2.9, "r²SCAN with spin–orbit coupling": 1.9}], "agreement": {"margin": 0.01, "all methods": {"on_each_member's_sign": {"agree": 2, "disagree": 0}, "on_each_pair's_order": {"agree": 1, "disagree": 0}}, "PBEsol against r²SCAN": {"on_each_member's_sign": {"agree": 2, "disagree": 0}, "on_each_pair's_order": {"agree": 1, "disagree": 0}, "mean_difference": -0.15, "mean_absolute_difference_as_percent_of_the_mean_size": 8.6, "mean_absolute_difference_in_changes_between_members_as_percent_of_their_mean_size": 27.8}, "LAK against r²SCAN": {"on_each_member's_sign": {"agree": 2, "disagree": 0}, "on_each_pair's_order": {"agree": 1, "disagree": 0}, "mean_difference": 0.45, "mean_absolute_difference_as_percent_of_the_mean_size": 15.5, "mean_absolute_difference_in_changes_between_members_as_percent_of_their_mean_size": 50.0}, "r²SCAN with spin–orbit coupling against r²SCAN": {"on_each_member's_sign": {"agree": 2, "disagree": 0}, "on_each_pair's_order": {"agree": 1, "disagree": 0}, "mean_difference": -0.3, "mean_absolute_difference_as_percent_of_the_mean_size": 10.3, "mean_absolute_difference_in_changes_between_members_as_percent_of_their_mean_size": 22.2}}}]}